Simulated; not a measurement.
{"material": "amorphous Ta₈₉La₁₁ oxide", "nominal_atomic_percent": {"La": 3.24, "O": 70.5, "Ta": 26.25}, "how_its_cells_were_made": "The learned potential PET-MAD-S 1.6 cooled 6 melts of about 102 atoms (starting temperature 4200 to 4500 K) at 93 to 99 K/ps, with its pressure corrected to DFT's, to 45% of their starting temperature, and then to 300 K in a few ps. VASP, in r²SCAN+rVV10 without spin, then relaxed each glass's atoms and volume at 0 K. Springs kept the hot anions from pairing. So fast a quench leaves more disorder than a real glass has, and the composition may really crystallise or unmix.", "cells": 6, "density": {"method": "The volume that VASP's r²SCAN+rVV10 gave after the learned potential's quench.", "known_error": "It was 4% from the measured density (root mean square) in 45 oxide glasses and dense films.", "g_per_cm3": 7.32}, "thermal_conductivity": {"method": "Calculated by the harmonic theory of Allen and Feldman, in r²SCAN+rVV10 without spin, by our plane-wave PAW DFT code. That relaxed each cell's atoms again at its volume, to 0.003 eV/Å, and found its force constants by perturbation theory, at 500 eV and Γ. They were interpolated to 4×4×4 wavevectors, with the long-ranged forces of the Born charges. A mode's diffusivity sums its couplings to the others by the heat flux, and we gave that sum's delta function a Gaussian's standard deviation of 1 to 1.1 meV, which is four spacings of the lower half of the modes. The modes have Bose–Einstein statistics, and the structure is frozen at every temperature. Anharmonicity, the long free paths of sound waves, any electrons' heat and a film's interfaces are left out.", "known_error": "It usually reads low, and it failed its check on films. For about 55 bulk oxide glasses at room temperature, it gave a median 0.8 of the measured value, and 0.65 to 1.1 for eight in ten. About a quarter of those were measured as diffusivities, which we multiplied by our own heat capacities. For 19 oxide and nitride films the median was 0.8 too, but that range was 0.5 to 1.6, and it predicted the changes between one laboratory's films no better than assuming none. In–Zn and In–Ga–Zn oxides read 0.45 to 0.75, and no oxide of Hf or Zr could be checked. Other temperatures are nearly unchecked, and the cold values can be much lower still, as Si₃N₄'s was at 100 K.", "numerical_tests": "In tests on three to fourteen oxide cells each, other k-points, a higher cutoff or HSE06 moved the value at 300 K by under 2%. Twice the atoms moved Al₂O₃'s by 2%, and SiO₂'s by −1 ± 8%. VASP's force constants, with our own sum, agreed within 3% in two cells.", "cautions": ["Some of these results are doubtful; see the notes after them."], "at_300_k_w_per_m_k": 0.636, "its_standard_error_over_the_cells": 0.009, "by_cell_at_300_k_w_per_m_k": {"1": 0.652, "2": 0.595, "3": 0.651, "4": 0.642, "5": 0.635, "6": 0.643}, "thermal_diffusivity_at_300_k_mm2_per_s": 0.297, "by_temperature_w_per_m_k": {"100 K": 0.341, "150 K": 0.452, "200 K": 0.532, "250 K": 0.592, "300 K": 0.636, "400 K": 0.695, "500 K": 0.73, "600 K": 0.751}, "notes_on_the_results": {"cautions": ["In cells 1 and 5, some interpolated modes away from Γ are imaginary, and are left out."]}}, "minimum_thermal_conductivity": {"method": "Cahill and Pohl's formula, for comparison, with the speeds of sound from Voigt's averages of VASP's r²SCAN+rVV10 elastic constants. For those a learned potential proposed how the ions follow a strain.", "known_error": "For about 75 oxides and nitrides, the value at 300 K was a median 1.0 times the measured one, and 0.7 to 1.6 for eight in ten. Such cells' Young's moduli average about a fifth under the measured ones, so the speeds are probably a tenth low.", "longitudinal_and_transverse_speeds_km_per_s": [4.02, 2.12], "at_300_k_w_per_m_k": 0.73, "at_high_temperature_w_per_m_k": 0.78}, "thermodynamics": {"method": "Our harmonic sums over the same r²SCAN+rVV10 modes of our DFT code, at constant volume.", "known_error": "They weren't checked against measurements. They leave out anharmonicity, expansion, the glass transition and the configurational entropy.", "heat_capacity_j_per_g_k": {"100 K": 0.131, "150 K": 0.189, "200 K": 0.234, "250 K": 0.267, "300 K": 0.293, "400 K": 0.327, "500 K": 0.347, "600 K": 0.36}, "vibrational_entropy_at_300_k_j_per_k_and_mole_of_atoms": 21.0, "zero_point_energy_mev_per_atom": 70.2}, "vibrations": {"method": "Our sums over the same harmonic r²SCAN+rVV10 modes and Allen–Feldman diffusivities of our DFT code, with the cells pooled. A participation ratio is 1 where all atoms share a mode's energy equally.", "known_error": "They weren't checked against measurements. In four cells of various glasses, VASP's wavenumbers agreed within about 5 cm⁻¹ (root mean square). So small a cell describes the lowest band poorly, and overstates a localised mode's participation ratio.", "columns": ["per cent of the modes", "their mean diffusivity in mm²/s", "per cent of the conductivity at 300 K", "their mean participation ratio at Γ", "per cent of the infrared intensity at Γ, by the Born charges of every cell"], "by_wavenumber_per_cm": {"0 to 100": [12.3, 0.476, 26.3, 0.25, 0.9], "100 to 200": [18.1, 0.312, 24.5, 0.34, 4.8], "200 to 300": [15.7, 0.262, 16.6, 0.37, 12.6], "300 to 400": [13.6, 0.275, 13.5, 0.34, 15.6], "400 to 500": [11.3, 0.192, 6.9, 0.24, 11.6], "500 to 600": [7.7, 0.174, 3.5, 0.17, 16.5], "600 to 700": [8.6, 0.228, 4.2, 0.2, 22.6], "700 to 800": [4.2, 0.257, 1.9, 0.18, 8.7], "800 to 900": [4.6, 0.341, 2.1, 0.21, 4.5], "900 to 1000": [3.8, 0.16, 0.6, 0.12, 2.2], "1000 to 1100": [0.1, 0.027, 0.0, 0.05, 0.0]}}, "dielectric_response": {"method": "Perturbation theory in r²SCAN+rVV10 by our DFT code, on a shifted 2×2×2 mesh, with the ions' part from the harmonic modes at Γ. One soft mode can dominate that part in a cell, so these are medians over every cell.", "known_error": "These weren't themselves checked against measurements. In 356 oxide cells both constants were a median 2% above those of a method in VASP, whose static constant erred by about 25% against measured oxides. That one was 1.6 to 1.8 times too high for five of nine films with much La or Zr, and only 0.4 to 0.6 of the four highest measured constants, those of Nb₂O₅, SrTa₂O₆, LaLuO₃ and a bismuth borate.", "electronic_dielectric_constant": 4.19, "static_dielectric_constant": 18.9, "mean_born_charges_e": {"La": 4.62, "O": -2.44, "Ta": 5.99}}, "run_times": ["r²SCAN+rVV10 relaxation, perturbation theory with a field and Allen–Feldman sums in our DFT code, 6 runs (101 to 102 atoms): 517 to 1,057 s each on 16 vCPUs (AMD EPYC)."]}